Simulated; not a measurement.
{"formula": "Y3Pd2Ga7", "space_group": "Cmmm", "property": "optical response and colour of a metal", "method": {"name": "r²SCAN", "program": "dft", "known_error": "In our tests on 21 metals, its reflectance near 633 nm missed the measured one by 4 percentage points in the median, but by 19 to 28 in copper, TiN and AuAl₂, and in an earlier test by 38 in VN."}, "notes": ["The spectrum is that of independent particles, without local fields or spin–orbit coupling. The free electrons' damping isn't calculated, but taken as 0.1 eV. The transitions between bands are smeared by 0.1 eV, and their lifetimes, which would smooth peaks and dips, are left out.", "A reflectance is a flat surface's at normal incidence, and the colour is that of its mirror reflection in daylight. They and ε are means over polarisations. The film is free-standing and has that mean ε, and the sunlight is AM1.5G. The sphere is far smaller than the wavelength, and a value for a range is a mean over photon energy.", "The lowest plasmon is taken as the first energy at which ε₁ rises through zero with an ε₂ under 2, or under 5 if that zero is sharp. The strongest peak of energy loss can lie far higher. Over 8 eV ε₁ often grazes zero, so the plasmon can be many eV wide, and another zero could have counted. Its energy hasn't been tested against measurement."], "structure": {"cell": {"a": 4.182, "b": 26.491, "c": 4.192}, "sites": [["Y", "2a", 0, 0, 0], ["Y", "4j", 0, 0.3174, 0.5], ["Pd", "4i", 0, 0.1319, 0], ["Ga", "2c", 0.5, 0, 0.5], ["Ga", "4i", 0, 0.2249, 0], ["Ga", "4i", 0, 0.4186, 0], ["Ga", "4j", 0, 0.0813, 0.5]], "relaxed_in": "r²SCAN", "starting_structure": "a calculated one from the Alexandria database"}, "values": {"unscreened_plasma_energy_of_free_electrons_eV": 4.45, "least_unscreened_plasma_energy_over_polarisations_eV": 2.73, "polarisation_of_plasmon_and_onset": "along c", "lowest_plasmon_eV": 14.05, "interband_onset_eV": null, "reflectance_percent": {"450 nm": 52, "550 nm": 62, "633 nm": 63, "650 nm": 64}, "permittivity_at_633_nm": {"ε1": -8.3, "ε2": 20}, "interband_ε2": {"0.5 eV": 44, "0.75 eV": 45, "1 eV": 42, "1.25 eV": 41, "1.5 eV": 35, "2 eV": 19, "3 eV": 9.8, "5 eV": 8.8}, "plasmonic_quality_−ε1/ε2_at_633_nm": 0.42, "colour_CIELAB": {"L*": 83, "a*": -2, "b*": 8, "C*": 8}, "sunlight_absorbed_by_an_opaque_piece_percent": 36, "daylight_through_a_10_nm_film_percent": 25, "width_of_hyperbolic_range_eV": 0.0, "absorption_of_a_small_sphere_in_water_um2_per_um3": {"400 to 700 nm": 20, "700 to 1350 nm": 4.1}, "mean_interband_ε2_from_800_to_2500_nm": 42}, "ground_state": {"method": "r²SCAN", "program": "dft", "energy_above_hull_meV_per_atom": 48, "magnetic_order": "none"}, "notes_on_the_results": {"notes": ["The free electrons' plasma energy is 4.45 eV (5.0 along a, 2.7 along b and 5.2 along c). The plasmon is given for light polarised along c, where the crystal conducts best. That polarisation's ε₁ first rises through zero at 3.34 eV, but with an ε₂ of 6.5 that is too damped to count as a plasmon. The lowest zero that is sharp, or has little loss, is the plasmon at 14.05 eV.", "For light polarised along c, the ε₂ of the transitions between bands is already over 1 at 0.3 eV, the lowest energy that is looked at, so no onset is given. A clear window, in which it stays under 1 just above the plasmon, is looked for only where the plasmon lies under 5 eV.", "The absorption of a small sphere of it in water has no strong, clear peak between 0.5 and 5 eV, but rises to 58 μm² per μm³ by 5 eV. The sphere's plasmon needs ε₁ near −3.5 and a small ε₂.", "From 3.34 eV to 4.38 eV, ε₁ is negative for one polarisation and positive for another, and that is the widest of several such stretches. But to count as hyperbolic it has to be larger in size than ε₂ in both, and no such range is 0.05 eV wide. Within that stretch it comes nearest at 3.96 eV, where ε is −0.57 + 10i along a, −2.1 + 11i along b and 1.7 + 8.6i along c."]}, "run_times": {"this_property": ["r²SCAN single point with independent-particle optics (12 atoms, 432 k-points, 177 bands, k·p interpolation between the k-points): 69 s on 16 vCPUs (Intel Xeon)."]}}